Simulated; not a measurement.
{"fragment": "Si2Cl6", "formula": "Si2Cl6", "covered_by": "CH3*, 10 in the cell, or 6.5 a nm²", "face": "TaSi₂(10-12)", "about": "Part of a network of reactions for the thermal atomic layer deposition of TaSi2 on itself. The slab was cut from the crystal at rev-vdW-DF2's lattice (a = 4.800, c = 6.586 Å), and is 7.6 Å thick, with its lowest 52% of atoms held and Si outermost. In rev-vdW-DF2 it had the lowest surface energy of 24 endings of 6 low-index faces that aren't polar, each in its smallest cell, at chemical potentials midway between those of the film's equilibria with its two neighbouring solids. In rev-vdW-DF2's tests of this slab with Cl, CO and an adatom, a finer k-mesh than the energies' moved an energy of adsorption by up to 0.009 eV (0.6%), a wider cell (where the site was the same) by 0.01 eV (0.7%), and more held layers by 0.06 eV (3.8%), where the percentages are of those energies' mean size.", "method": "Plane-wave PAW DFT in our DFT code. rev-vdW-DF2 made the structures and vibrations, from starts that learned potentials proposed, and r²SCAN+rVV10, optB88-vdW and RPBE are single points on those structures. optB88-vdW is close kin to rev-vdW-DF2, so their agreement shows little. RPBE has no dispersion, so it binds large fragments too weakly, to the slab and to each other. A star marks what is adsorbed. Energies are electronic, with no zero-point energy unless they say so. PET-MAD ran with D3 dispersion. The slab is Ta27Si60, with its lowest 45 atoms held, in a cell of 1.53 nm² by 27.5 Å, with a dipole correction. Its k-mesh is 2×2 shifted for structures and 3×3 shifted for energies, which are extrapolated from a Gaussian smearing of 0.2 eV. Each energy had a search for lower electronic states. rev-vdW-DF2's also tested for a magnet, and the other methods have spin only where it found one. In a bond or a structure the slab's atoms are marked (s) and the layer's (l), and z is from the slab's highest atom under the layer alone. Atoms count as bonded within 1.22 times the sum of their covalent radii plus 0.1 Å, and hollows of different stacking aren't told apart. Wavenumbers are with the slab held still, so by the reduced mass the stretch of a bond to one of its atoms is too low, by up to about half where that atom is much the lighter. The layer is held still too, so the stretch of a heavy atom's bond to one of its light atoms can be several times too low. The layer's copies are spectators, and whatever the equation names is added to them. Every structure has that same count, which stay whole on the slab but are arranged anew, and its energy is taken against the layer alone, as its own search arranged it, which needn't be the lowest way. What is added can squeeze the spectators into the rest of a small cell, which can cost more than on a wide face at this coverage. Only a metal atom that is added, bare or in a complex, may bond to spectators, and not if one of its ligands is their like. Any other bond to one counts as another species, and so as another step. Whether such a layer would form, or last at a process's temperature, isn't tested here.", "the_layer_alone_in_rev-vdW-DF2": {"copies_by_their_bonds": {"C to 1 Si": 6, "C to 1 Si and 1 Ta; H to 1 Ta": 4}, "it_rebuilds_the_face": "It moves atoms of the slab by up to about 0.9 Å."}, "known_errors": ["Against 9 binding energies of H, O and small molecules on Ru, Rh and Ir, derived from measurements, the mean absolute error was 0.33 eV (29% of the mean size) in rev-vdW-DF2, 0.49 (43%) in r²SCAN+rVV10, 0.33 (29%) in optB88-vdW and 0.29 (25%) in RPBE. In rev-vdW-DF2, all of them were too strong. RPBE's error is mostly that of NH₃ and two alkanes, which it binds too weakly or not at all. In rev-vdW-DF2, 7 differences between them of over 0.2 eV (0.61 on average) were 25% off, and 100% had the right sign. So rev-vdW-DF2 missed our pass mark (0.2 eV and 25%, with differences under 50% off and 85% right in sign). Trends between faces are barely tested. No measured case had a halogen, a precursor or a large ligand, or was on Mo or a compound.", "That check is of clean faces. Among spectators only two values were checked, water's binding among O on Ru and CO's barrier to burning among O on Rh (with 0.44 of a layer, against the measured 0.5), and the mean absolute error was 0.18 eV (20% of the mean size) in rev-vdW-DF2, 0.33 (37%) in r²SCAN+rVV10, 0.18 (21%) in optB88-vdW and 0.27 (30%) in RPBE. These are too few for a pass.", "A lower arrangement may exist. A fragment that is no step's reactant has seldom had such a start.", "Of 161 random states and tops on covered faces, a search twice as long from another seed found one lower by over 0.1 eV for 29 (18%), by 1.12 eV at most, and only a higher one for 25. It found one for 1 of the 2 that had none.", "In 14 random cases with no spin in the narrower cells, VASP's r²SCAN+rVV10 gave the saddles' heights over their two ends within 0.008 eV of this program's on average (1.0% of their mean size), and 0.04 eV at worst."], "search": "The learned potential PET-MAD relaxed 112 starts, and then 64 changes to the lowest. The starts brought the free molecule down onto the layer or into a hole in it, or took its poses from the clean face, so a lower form may lie behind a barrier. Some were set aside, as one of the slab's atoms left its site (2 starts). Another learned potential relaxed the lowest again. DFT relaxed 5 of the proposed structures.", "reaction": "Si2Cl6(g) → Si2Cl6*", "its_energy_eV": {"covered": {"rev-vdW-DF2": -0.47, "r²SCAN+rVV10": -0.56, "optB88-vdW": -0.68, "RPBE": 0.41, "range": "1.09 eV, 206% of their mean size (0.21 eV without RPBE)", "signs": "differ, but only by RPBE's"}, "clean": {"rev-vdW-DF2": -0.52, "r²SCAN+rVV10": -0.54, "optB88-vdW": -0.67, "RPBE": 0.42}}, "rise_from_the_clean_face_eV": {"rev-vdW-DF2": 0.05, "r²SCAN+rVV10": -0.02, "optB88-vdW": -0.01, "RPBE": -0.01, "range": "0.07 eV, of values near zero (0.07 eV without RPBE)", "signs": "too near zero to tell"}, "in_rev-vdW-DF2": {"bonded": "it lies clear of the slab", "bonded_on_the_clean_face": "no bond to the slab", "bonds_to_the_slab_Å": "none, and the nearest contact is 4.16 Å", "own_bonds_Å": {"Cl1–Si2": 2.05, "Si2–Cl3": 2.05, "Si2–Cl4": 2.05, "Si2–Si5": 2.35, "Si5–Cl6": 2.05, "Si5–Cl7": 2.05, "Si5–Cl8": 2.05}, "bader_charge_e": -0.01, "bader_charges_e": {"Cl1": -0.72, "Si2": 2.14, "Cl3": -0.72, "Cl4": -0.72, "Si5": 2.15, "Cl6": -0.72, "Cl7": -0.72, "Cl8": -0.72}, "work_function_eV": {"the_layer_alone": 3.65, "with_it": 3.55}, "wavenumbers_cm-1": "11 15 19 26 28 34 37 66 67 117 117 125 164 166 198 198 228 330 434 563 564 574 582 591", "to_the_nearest_spectators_Å": ["Cl6–H(l) 2.85", "Cl4–H(l) 2.94", "Cl4–H(l) 3.03"], "structure_Å": "Cl1 0.00 0.00 4.97; Si2 -1.74 1.07 5.16; Cl3 -1.75 2.08 6.94; Cl4 -1.87 2.42 3.62; Si5 -3.58 -0.39 5.09; Cl6 -3.28 -1.81 3.64; Cl7 -5.27 0.67 4.66; Cl8 -3.77 -1.32 6.90; H(l) -4.52 -3.70 1.90; H(l) -3.30 0.66 1.75; H(l) -1.35 0.13 1.71"}, "notes_on_the_results": {"doubts": ["Si2Cl6*, with the layer, moves an atom of the slab by about 1.18 Å, so it doesn't simply lie on the face as that was cut."]}, "run_times": ["a search for a fragment's layers with the learned potential PET-MAD (167 atoms): 6,184 s on 16 vCPUs (AMD EPYC).", "anneals by molecular dynamics, and relaxations with a learned potential, and not DFT (127 atoms): 109 s on one shared H100.", "relaxations with a learned potential, and not DFT, 2 runs (127 to 135 atoms): 2 to 3 s each on one shared H100.", "rev-vdW-DF2 relaxation of a slab in our DFT code, 10 runs (127 to 135 atoms): 189 to 1,338 s each on 16 vCPUs (AMD EPYC, Intel Xeon).", "rev-vdW-DF2 single point on a slab in our DFT code, with a search for lower electronic states, 4 runs (127 to 135 atoms): 55 to 673 s each on 16 vCPUs (AMD EPYC, Intel Xeon).", "a search for a fragment's poses with the learned potential PET-MAD (95 atoms): 950 s on 16 vCPUs (AMD EPYC).", "a search for a fragment's poses among spectators with the learned potential PET-MAD (135 atoms): 1,297 s on 16 vCPUs (Intel Xeon).", "r²SCAN+rVV10 single point on a slab in our DFT code, with a search for lower electronic states, 2 runs (127 to 135 atoms): 207 to 315 s each on 16 vCPUs (AMD EPYC).", "optB88-vdW single point on a slab in our DFT code, with a search for lower electronic states, 2 runs (127 to 135 atoms): 184 to 195 s each on 16 vCPUs (Intel Xeon).", "RPBE single point on a slab in our DFT code, with a search for lower electronic states, 2 runs (127 to 135 atoms): 78 to 141 s each on 16 vCPUs (AMD EPYC, Intel Xeon).", "rev-vdW-DF2 force constants of an adsorbate by finite differences in our DFT code, 2 runs (135 atoms): 601 to 1,340 s each on 16 vCPUs (AMD EPYC, Intel Xeon)."]}